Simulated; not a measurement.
{"formula": "VAlGe", "space_group": "Fdd2", "property": "magnetic moments under pressure", "method": {"name": "r²SCAN, from cells of slightly less and more volume with the shape and atoms relaxed, at 0 K", "program": "dft", "known_error": "In our tests of r²SCAN on three strongly magnetic metals, the net moment's fall with pressure was within 12% of the measured one in two of them, but three times too small in YFe₂, and in 29 crystals whose d ln m/d ln V was 1 or more, another meta-GGA found no magnetic order in half, and typically differed by a factor of two in the rest."}, "caution": "The crystal's structure or ground state is in some doubt; see the notes after the results.", "values": {"log_moment_slope_with_log_volume": 7.38, "hydrostatic_bulk_modulus_GPa": 116}, "structure": {"cell": {"a": 4.858, "b": 8.676, "c": 8.265}, "sites": [["V", "8a", 0, 0, 0], ["Al", "8a", 0, 0, 0.3323], ["Ge", "8a", 0, 0, 0.6734]], "relaxed_in": "r²SCAN", "starting_structure": "a calculated one from the Alexandria database"}, "ground_state": {"method": "r²SCAN", "program": "dft", "energy_above_hull_meV_per_atom": 45, "magnetic_order": "antiferromagnetic"}, "notes_on_the_results": {"notes": ["With 2% less and more volume (steps of 0.02 in ln V), and the shape and atoms relaxed, in the same magnetic order, the pressure changes by +2.43 and −2.20 GPa, which is a bulk modulus of 116 GPa. Each 1% of volume changes a by 0.34%, b by 0.28% and c by 0.38%.", "The integral of the spin density's size, which is 0.42 μB per atom, changes by −15.69% when squeezed and by +13.84% when stretched, so d ln m/d ln V is 7.38.", "The remaining notes are on the crystal's structure and ground state.", "Another structure of this formula, one built by analogy with a form of MnAlGe, in space group P4/nmm, lies 22 meV per atom below the crystal.", "Only some starts reach its moments, and DFT often gives such a metal moments that the real one lacks, so this one's may not be real.", "In its magnetic order, a distortion strains the crystal by up to 0.6%, which is averaged out in the structure that is given."]}, "run_times": {"this_property": ["r²SCAN relaxation in a fixed cell, 7 runs (12 atoms, 480 k-points, spin-polarised): from 48 s to 68 s (both of those: 3 steps) on 16 vCPUs (AMD EPYC), summing to 6.5 min."]}}